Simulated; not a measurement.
{"formula": "Ga2GeS", "space_group": "I-42d", "property": "lattice thermal conductivity", "of": {"temperature_K": 600}, "method": {"name": "the phonons' Boltzmann equation with three-phonon, four-phonon and isotope scattering, and wave-like tunnelling between branches, on forces from r²SCAN", "program": "The DFT code, phono3py 4.13 and FourPhonon 1.3, with our own scripts for the force constants", "known_error": "In our test of r²SCAN near 300 K on 44 crystals that are bonded in three dimensions, it lay typically 13% above single crystals' measured values and 50% above polycrystals', and one in ten was off by a factor of 2."}, "notes": ["The crystal is taken as perfectly ordered, and any mixing of its elements on one kind of site, as in a solid solution, would usually lower the conductivity, and greatly if their masses differ widely.", "The conductivity is a mean over directions, for the perfect lattice as it is at 0 K, whether or not that survives to this temperature.", "The force constants were fitted to the forces in 140 randomly displaced supercells, with Born charges found by perturbation theory with r²SCAN.", "The strongest bonds set the cubic forces' share, which says little of a loosely held atom.", "The carriers' medians are weighted by the heat that each mode carries, and that of the free path needn't be the product of the other two. These medians follow whichever modes still carry the heat, so more scattering can raise them.", "Branches are counted from the lowest at each wavevector.", "The phonons' mesh has 1,210 wavevectors, and a listed mode's share of the heat is that of all its equivalent wavevectors together. The modes nearest Γ also stand for the longer waves that the mesh misses, so their shares, and those of the lowest frequencies, depend on the mesh.", "Tunnelling between branches is in the conductivity, and is left out of the shares of the heat and of the medians.", "The grains' walls are taken to scatter every phonon. The values by axis within one grain have the bulk crystal's tunnelling.", "Wavevectors q are in the reciprocal axes of the conventional cell.", "The remaining notes are on the crystal's structure and ground state.", "The gap in r²SCAN is typically 20 to 30% too narrow, by our tests."], "values": {"conductivity_W_per_m_K": 4.3, "conductivity_by_axis_W_per_m_K": {"a": 4.3, "b": 4.3, "c": 4.3}, "isotopically_pure_conductivity_W_per_m_K": 4.3, "conductivity_in_100_nm_grains_W_per_m_K": 2.8, "conductivity_by_axis_within_one_100_nm_grain_W_per_m_K": {"a": 2.8, "b": 2.8, "c": 2.7}, "frequency_below_which_heat_is_carried_in_100_nm_grains_cm-1": {"50%": 57, "90%": 126}, "percent_of_heat_by_the_lowest_three_branches_in_100_nm_grains": 72, "lattice_thermal_diffusivity_mm2_per_s": 2.3, "isochoric_heat_capacity_MJ_per_m3_K": 1.84, "heat_carriers": {"median_free_path_nm": 49, "median_speed_km_per_s": 2.5, "median_lifetime_ps": 17, "percent_of_heat_capacity_that_carries_half_the_heat": 0.89}, "frequency_below_which_heat_is_carried_cm-1": {"50%": 47, "90%": 116}, "percent_of_heat_by_frequency_cm-1": {"0 to 20": 12, "20 to 40": 29, "40 to 60": 29, "60 to 80": 14, "80 to 100": 4, "100 to 120": 5, "120 to 140": 3, "over 140": 4}, "percent_of_heat_by_branch": {"1": 34, "2": 24, "3": 23, "4": 2, "5": 1, "6": 2, "7 to 24": 14}, "modes_that_carry_the_most_heat": [{"branch": 3, "at": "q = (1/11, 0, 0)", "equivalent_wavevectors": 4, "frequency_cm-1": 25, "speed_km_per_s": 4.6, "lifetime_ps": 69, "percent_of_heat": 5.0}, {"branch": 1, "at": "q = (1/11, 0, 1/5)", "equivalent_wavevectors": 8, "frequency_cm-1": 19, "speed_km_per_s": 2.3, "lifetime_ps": 140, "percent_of_heat": 4.4}, {"branch": 3, "at": "q = (1/11, 0, 1/5)", "equivalent_wavevectors": 8, "frequency_cm-1": 40, "speed_km_per_s": 4.8, "lifetime_ps": 20, "percent_of_heat": 3.0}, {"branch": 3, "at": "q = (1/11, 1/11, 0)", "equivalent_wavevectors": 4, "frequency_cm-1": 40, "speed_km_per_s": 5.0, "lifetime_ps": 32, "percent_of_heat": 2.3}, {"branch": 3, "at": "q = (0, 0, 1/5)", "equivalent_wavevectors": 2, "frequency_cm-1": 28, "speed_km_per_s": 4.7, "lifetime_ps": 53, "percent_of_heat": 2.2}, {"branch": 2, "at": "q = (1/11, 0, 0)", "equivalent_wavevectors": 4, "frequency_cm-1": 18, "speed_km_per_s": 3.2, "lifetime_ps": 61, "percent_of_heat": 2.1}, {"branch": 1, "at": "q = (2/11, 1/11, 1/5)", "equivalent_wavevectors": 16, "frequency_cm-1": 33, "speed_km_per_s": 2.5, "lifetime_ps": 32, "percent_of_heat": 1.8}, {"branch": 1, "at": "q = (1/11, 0, 0)", "equivalent_wavevectors": 4, "frequency_cm-1": 17, "speed_km_per_s": 3.1, "lifetime_ps": 55, "percent_of_heat": 1.8}], "heat_capacity_weighted_anharmonic_linewidth_percent_of_frequency": 3.6, "cubic_forces_at_classical_thermal_displacements_percent_of_harmonic": 25, "four_phonon_percent_of_heat_carrying_phonons_scattering": 15, "tunnelling_percent_of_conductivity": 6}, "structure": {"cell": {"a": 5.582, "c": 11.331}, "sites": [["Ga", "8d", 0.2438, 0.25, 0.125], ["Ge", "4a", 0, 0, 0], ["S", "4b", 0, 0, 0.5]], "relaxed_in": "r²SCAN", "starting_structure": "a calculated one from the Alexandria database"}, "ground_state": {"method": "r²SCAN", "program": "dft", "energy_above_hull_meV_per_atom": 11, "magnetic_order": "none"}, "notes_on_the_results": {"notes": ["The conductivity would be 18% higher without four-phonon scattering, and unchanged in the relaxation-time approximation.", "Our own correction for the longest sound waves, which phono3py's mesh samples poorly, gives 11% of the conductivity.", "Tunnelling isn't calculated again for the mean values without four-phonon scattering, with one isotope of each element and in grains, but is held at 0.26 W/(m K).", "By the fitted force constants, the lowest optical mode at Γ is 79 cm⁻¹, moving the atoms mostly perpendicular to c, with 72% of its kinetic energy on Ga and 22% on Ge; and the lowest mode of the waves that double the cell, at q = (1/2, 1/2, 0), is 60 cm⁻¹, moving the atoms mostly perpendicular to c, with 63% of its kinetic energy on Ga and 27% on Ge.", "A separate calculation of its harmonic spectrum, by frozen waves, found no imaginary mode at its own wavevectors."]}, "run_times": {"this_property": ["Drawing of randomly displaced supercells: 1 s on 4 vCPUs (AMD EPYC).", "r²SCAN single point, 54 runs: from 8 s (40 atoms, 9 k-points) to 22 s (40 atoms, 24 k-points) on 16 vCPUs (AMD EPYC), summing to 11 min.", "r²SCAN single point, 90 runs: from 11 s (24 atoms, 12 k-points) to 35 s (32 atoms, 12 k-points) on 4 vCPUs (AMD EPYC), summing to 36 min.", "r²SCAN DFPT permittivity and Born charges with their ground state (8 atoms, 147 k-points, 980-point k-mesh for the density and further k-points of its own for the field's response): 35 s on 16 vCPUs (AMD EPYC).", "phono3py and FourPhonon, phonon Boltzmann transport with three-phonon scattering and randomly sampled four-phonon processes, after a fit of force constants to given forces (8 atoms, 1,210 three-phonon q-points): 3.4 min on 16 vCPUs (AMD EPYC).", "Together these used 6.4 vCPU-hours."]}}